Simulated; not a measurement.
{"formula": "Pt5GaSi", "space_group": "P4/mmm", "property": "Bader charges", "method": {"name": "r²SCAN, with Bader's analysis of the density", "program": "our DFT code", "known_error": "In our tests on over 100 crystals, our DFT code's and VASP's mean charges of an element differed by 0.01 e in the median, and by about 0.3 e at most, in perchlorates, where our DFT code's match a calculation with all the electrons."}, "notes": ["Sites are numbered by element in the order of the structure's list, and are given only where an element's atoms differ by 0.05 e or more.", "A Bader charge is not an oxidation state: in a salt it's usually smaller, and in an alloy it also counts how the atoms share the space.", "Our own script averages the atoms' charges, and gives any maximum of the density on a bond between two like atoms of a non-metal or metalloid to those atoms.", "Electrons between the atoms, as in an electride, count as an atom's unless the density has a maximum there.", "The values leave out spin–orbit coupling."], "values": {"mean_charges_e": {"Pt": -0.53, "Ga": 1.02, "Si": 1.64}, "charges_of_unlike_sites_e": {"Pt1": -0.41, "Pt2": -0.56}, "mean_basin_volumes_Å3": {"Pt": 17.7, "Ga": 10.5, "Si": 7.3}}, "structure": {"cell": {"a": 3.909, "c": 6.958}, "sites": [["Pt", "1a", 0, 0, 0], ["Pt", "4i", 0, 0.5, 0.2887], ["Ga", "1c", 0.5, 0.5, 0], ["Si", "1b", 0, 0, 0.5]], "relaxed_in": "r²SCAN", "starting_structure": "a calculated one from the Alexandria database"}, "ground_state": {"method": "r²SCAN", "program": "our DFT code", "energy_above_hull_meV_per_atom": 30, "magnetic_order": "none"}, "run_times": {"this_property": ["Our DFT code, r²SCAN single point with Bader charges (7 atoms, 810 k-points): 25 s on 4 vCPUs (AMD EPYC)."]}}